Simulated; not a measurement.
{"formula": "NiCu", "space_group": "P4/mmm", "property": "phonon spectrum", "method": {"name": "harmonic phonons by finite displacements in r²SCAN", "program": "The DFT code for the forces and phonopy 4.13 for the interpolation, with our own scripts for the force constants and sums", "known_error": "In our tests on crystals that r²SCAN makes magnetic metals, the highest optical frequency at Γ, without any longitudinal shift, was typically 4% from the measured one and at worst 19% (12 crystals), but it gave a stable ferromagnet (hcp Co) a large imaginary mode in two programs."}, "notes": ["The force constants are from frozen waves at 15 distinct wavevectors, on a superlattice that is at least 12 Å across.", "The electrons are smeared by 0.15 eV, which weakens any anomaly that comes from the Fermi surface.", "The sums over the modes are given whether or not the crystal survives to each temperature, and leave out anharmonicity, thermal expansion, the electrons' part and the spins' part.", "The k-points can move a metal's low modes far: in our tests a denser mesh raised one by half in one metal, and made a large imaginary one real in another.", "The spectrum is that of this magnetic state, and weak moments that the real metal lacks could hide an instability.", "An instability that the Fermi surface causes between the calculated wavevectors could be missed, as could a weak one to a uniform strain.", "The Debye temperature is that of a Debye spectrum with the same mean frequency, and can lie far from the usual one, which rests on the sound waves.", "The dispersion's lines are in the reciprocal axes of the conventional cell, and run from Γ up to the wave that doubles the primitive cell. A point with * is interpolated, which is least sure for the lowest branches, and can make a real mode imaginary."], "caution": "The crystal's structure or ground state is in some doubt; see the notes after the results.", "structure": {"cell": {"a": 2.484, "c": 3.531}, "sites": [["Ni", "1a", 0, 0, 0], ["Cu", "1d", 0.5, 0.5, 0.5]], "relaxed_in": "r²SCAN", "starting_structure": "an ordered model of a disordered alloy, made by putting other elements into a structure from the Materials Project or the Crystallography Open Database and relaxing it with the learned potential PET-OMat"}, "values": {"has_imaginary_modes": false, "highest_frequency_cm-1": 293, "optical_frequencies_at_gamma_cm-1": [203, 203, 289], "frequencies_at_zone_boundary_cm-1": {"R": [122, 129, 134, 140, 288, 293], "X": [128, 137, 199, 208, 244, 253], "Z": [144, 144, 145, 145, 210, 212], "M": [192, 192, 196, 211, 277, 277], "A": [193, 202, 229, 229, 243, 243]}, "dispersion_cm-1": {"(ζ, 0, 0)": {"ζ = 0": [0, 0, 0, 203, 203, 289], "ζ = 1/8*": [34, 58, 94, 198, 214, 283], "ζ = 1/4": [66, 113, 170, 185, 234, 265], "ζ = 3/8*": [99, 162, 163, 222, 238, 249], "ζ = 1/2": [128, 137, 199, 208, 244, 253]}, "(ζ, ζ, 0)": {"ζ = 0": [0, 0, 0, 203, 203, 289], "ζ = 1/8*": [77, 79, 116, 204, 217, 278], "ζ = 1/4": [138, 145, 202, 209, 243, 249], "ζ = 3/8*": [179, 189, 194, 220, 262, 267], "ζ = 1/2": [192, 192, 196, 211, 277, 277]}, "(0, 0, ζ)": {"ζ = 0": [0, 0, 0, 203, 203, 289], "ζ = 1/8*": [40, 40, 60, 199, 199, 284], "ζ = 1/4*": [78, 78, 117, 189, 189, 270], "ζ = 3/8*": [113, 113, 168, 170, 170, 245], "ζ = 1/2": [144, 144, 145, 145, 210, 212]}}, "density_of_states": {"bin_width_cm-1": 20, "percent_of_modes": [0, 0, 1, 1, 3, 5, 9, 11, 13, 14, 9, 8, 12, 13, 2]}, "mean_frequency_cm-1": 193, "mean_frequency_by_element_cm-1": {"Ni": 193, "Cu": 193}, "debye_temperature_of_the_mean_frequency_K": 370, "widest_gap_cm-1": 0, "zero_point_energy_meV_per_atom": 35.9, "vibrational_free_energy_meV_per_atom": {"50 K": 36, "100 K": 33, "200 K": 19, "298 K": -6, "600 K": -126, "1000 K": -343}, "vibrational_entropy_J_per_K_mol_atoms": {"50 K": 1.5, "100 K": 7.7, "200 K": 20.1, "298 K": 28.9, "600 K": 45.7, "1000 K": 58.3}, "isochoric_heat_capacity_J_per_K_mol_atoms": {"50 K": 4.4, "100 K": 13.8, "200 K": 21.1, "298 K": 23.1, "600 K": 24.5, "1000 K": 24.8}, "isochoric_specific_heat_at_298_K_J_per_g_K": 0.378, "mean_on_site_force_constant_N_per_m": {"Ni": 139, "Cu": 151}, "rms_displacement_along_one_axis_at_298_K_Å": {"Ni": 0.073, "Cu": 0.071}, "rms_displacement_along_one_axis_at_0_K_Å": {"Ni": 0.041, "Cu": 0.039}, "rms_displacement_by_axis_at_298_K_Å": {"Ni": {"c": 0.071, "perpendicular to c": 0.074}, "Cu": {"c": 0.071, "perpendicular to c": 0.071}}}, "measured": ["Measured on Cu0.5Ni0.5 (alloy, Fm-3m): heat capacity 24 J/(mol K) (nominal 50/50 alloy)."], "ground_state": {"method": "r²SCAN", "program": "dft", "energy_above_hull_meV_per_atom": 80, "magnetic_order": "ferromagnetic"}, "notes_on_the_results": {"notes": ["The zone's boundary is listed only where a wave doubles the cell. The softest mode there has 65% of its kinetic energy on Cu and 35% on Ni. Cu moves furthest.", "The spectrum has no gap wider than 6 cm⁻¹.", "The forces are those of its calculated ferromagnetic order at 0 K.", "The remaining notes are on the crystal's structure and ground state.", "Another structure of this formula, one from the Materials Project in space group R-3m, lies 41 meV per atom below the crystal.", "DFT often gives a metal weak moments that the real one lacks, so this one's may not be real."]}, "run_times": {"this_property": ["r²SCAN single point (2 atoms, 11,200 k-points, spin-polarised): 47 s on 4 vCPUs (AMD EPYC).", "r²SCAN single point, 16 runs (spin-polarised): from 48 s (4 atoms, 5,600 k-points) to 3.4 min (8 atoms, 2,800 k-points) on 16 vCPUs, summing to 30 min.", "r²SCAN single point, 7 runs (16 atoms, 1,400 k-points, spin-polarised): 3.7 to 4.6 min each on 32 vCPUs (AMD EPYC), summing to 29 min.", "phonopy, phonon spectrum and thermal properties from given force constants (2 atoms): 2 s on 4 vCPUs (Intel Xeon).", "phonopy, phonon density of states from given force constants (2 atoms): 2 s on 4 vCPUs (Intel Xeon).", "phonopy, phonon dispersion from given force constants (2 atoms): 1 s on 4 vCPUs (Intel Xeon).", "Together these used 23 vCPU-hours."]}}